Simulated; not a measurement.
{"series": "Core levels of the products of the adsorption of compounds of Ga on bare NiAl(110)", "what_changes": "the ligands", "about": "These values are gathered from the members' own records, and the series may have further members that aren't given here. A pair of members is compared in the methods that have both. The methods disagree on it if two put it in opposite orders, each by more than any stated margin, and it's otherwise too close to tell if one is within that margin. Signs are counted likewise. A percentage is null where the mean size is within the margin. Agreement between methods doesn't show that they're right.", "quantities": [{"quantity": "Ga 2p3/2 binding energy from the Fermi level, in eV", "methods_and_checks": ["Plane-wave PAW DFT in VASP 6.6.1, as the difference of total energies with and without a core hole, corrected on a surface for the hole's periodic images. Each functional takes the same structure, which r²SCAN+rVV10 in our DFT code relaxed, mostly from a learned potential's proposal. Each element's binding energies are tied to one measured line, so the functionals' agreement on their size shows little, and it's their changes between members that test them. The runs have a frozen core, and on our test molecules r²SCAN's 2p shifts of Al, Si, P and S were on average 6 to 7% larger than all-electron PySCF's, by up to 0.6 eV, and some metals' were off by as large a share or more. A small shift whose initial- and final-state parts nearly cancel can be off by a larger one. A member with unlike atoms of an element gives the sort that its note names. Unless the quantity names an element, that atom can be of another element from one member to the next, as the one that binds comes first. Outside metals each face has its own zero, its vacuum level, so a change of binding energy between faces includes that of their potentials, and spectra wouldn't show it as it stands. Members can differ in their site and coverage, and their own records have the known errors."], "members": [{"member": "GaCl3", "note": "2p3/2 of Ga in Cl2Ga, bonded to 2 Cl, and to 2 Ni of the surface; its sort is unchecked against measurements", "r²SCAN": 1117.2, "RPBE": 1117.13, "PBEsol": 1117.1}, {"member": "GaMe3", "note": "2p3/2 of Ga in C2H6Ga, bonded to 2 C, and to 2 Ni of the surface; its sort is unchecked against measurements", "r²SCAN": 1116.15, "RPBE": 1116.15, "PBEsol": 1116.14}, {"member": "GaEt3", "note": "2p3/2 of Ga in C4H10Ga, bonded to 2 C, and to 2 Ni and Al of the surface; its sort is unchecked against measurements", "r²SCAN": 1116.04, "RPBE": 1116.06, "PBEsol": 1116.03}], "agreement": {"margin": 0.1, "all methods": {"on_each_member's_sign": {"agree": 3, "disagree": 0}, "on_each_pair's_order": {"agree": 2, "disagree": 0, "too_close_to_tell": 1}}, "RPBE against r²SCAN": {"on_each_member's_sign": {"agree": 3, "disagree": 0}, "on_each_pair's_order": {"agree": 2, "disagree": 0, "too_close_to_tell": 1}, "mean_difference": -0.0167, "mean_absolute_difference_as_percent_of_the_mean_size": 0.0, "mean_absolute_difference_in_changes_between_members_as_percent_of_their_mean_size": 7.8}, "PBEsol against r²SCAN": {"on_each_member's_sign": {"agree": 3, "disagree": 0}, "on_each_pair's_order": {"agree": 3, "disagree": 0}, "mean_difference": -0.04, "mean_absolute_difference_as_percent_of_the_mean_size": 0.0, "mean_absolute_difference_in_changes_between_members_as_percent_of_their_mean_size": 7.8}}}, {"quantity": "shift from the substrate's own line, of a surface atom that the species has changed, in eV", "methods_and_checks": ["Plane-wave PAW DFT in VASP 6.6.1, as the difference of total energies with and without a core hole, corrected on a surface for the hole's periodic images. Each functional takes the same structure, which r²SCAN+rVV10 in our DFT code relaxed, mostly from a learned potential's proposal. Each element's binding energies are tied to one measured line, so the functionals' agreement on their size shows little, and it's their changes between members that test them. The runs have a frozen core, and on our test molecules r²SCAN's 2p shifts of Al, Si, P and S were on average 6 to 7% larger than all-electron PySCF's, by up to 0.6 eV, and some metals' were off by as large a share or more. A small shift whose initial- and final-state parts nearly cancel can be off by a larger one. A member with unlike atoms of an element gives the sort that its note names. Unless the quantity names an element, that atom can be of another element from one member to the next, as the one that binds comes first. Outside metals each face has its own zero, its vacuum level, so a change of binding energy between faces includes that of their potentials, and spectra wouldn't show it as it stands. Members can differ in their site and coverage, and their own records have the known errors."], "members": [{"member": "GaCl3", "note": "2p3/2 of surface Ni bonded to 6 Al and 4 Ni, and to Ga of the species; its sort is unchecked against measurements", "r²SCAN": 0.27, "RPBE": 0.23, "PBEsol": 0.22}, {"member": "GaMe3", "note": "2p3/2 of surface Ni bonded to 6 Al and 4 Ni, and to C of the species; its sort is unchecked against measurements", "r²SCAN": -0.28, "RPBE": -0.28, "PBEsol": -0.27}, {"member": "GaEt3", "note": "2p3/2 of surface Ni bonded to 6 Al and 4 Ni, and to C of the species; its sort is unchecked against measurements", "r²SCAN": -0.43, "RPBE": -0.43, "PBEsol": -0.41}], "agreement": {"margin": 0.1, "all methods": {"on_each_member's_sign": {"agree": 3, "disagree": 0}, "on_each_pair's_order": {"agree": 3, "disagree": 0}}, "RPBE against r²SCAN": {"on_each_member's_sign": {"agree": 3, "disagree": 0}, "on_each_pair's_order": {"agree": 3, "disagree": 0}, "mean_difference": -0.0133, "mean_absolute_difference_as_percent_of_the_mean_size": 4.1, "mean_absolute_difference_in_changes_between_members_as_percent_of_their_mean_size": 5.7}, "PBEsol against r²SCAN": {"on_each_member's_sign": {"agree": 3, "disagree": 0}, "on_each_pair's_order": {"agree": 3, "disagree": 0}, "mean_difference": -0.00667, "mean_absolute_difference_as_percent_of_the_mean_size": 8.2, "mean_absolute_difference_in_changes_between_members_as_percent_of_their_mean_size": 10.0}}}, {"quantity": "shift of the named atom's line from the free molecule's, in eV", "methods_and_checks": ["Plane-wave PAW DFT in VASP 6.6.1, as the difference of total energies with and without a core hole, corrected on a surface for the hole's periodic images. Each functional takes the same structure, which r²SCAN+rVV10 in our DFT code relaxed, mostly from a learned potential's proposal. Each element's binding energies are tied to one measured line, so the functionals' agreement on their size shows little, and it's their changes between members that test them. The runs have a frozen core, and on our test molecules r²SCAN's 2p shifts of Al, Si, P and S were on average 6 to 7% larger than all-electron PySCF's, by up to 0.6 eV, and some metals' were off by as large a share or more. A small shift whose initial- and final-state parts nearly cancel can be off by a larger one. A member with unlike atoms of an element gives the sort that its note names. Unless the quantity names an element, that atom can be of another element from one member to the next, as the one that binds comes first. Outside metals each face has its own zero, its vacuum level, so a change of binding energy between faces includes that of their potentials, and spectra wouldn't show it as it stands. Members can differ in their site and coverage, and their own records have the known errors."], "members": [{"member": "GaMe3", "note": "2p3/2 of Ga in C2H6Ga, bonded to 2 C, and to 2 Ni of the surface; counted from free GaMe3's Ga bonded to 3 C; its sort is unchecked against measurements", "r²SCAN": -2.19, "RPBE": -2.24, "PBEsol": -2.12}, {"member": "GaEt3", "note": "2p3/2 of Ga in C4H10Ga, bonded to 2 C, and to 2 Ni and Al of the surface; counted from free GaEt3's Ga bonded to 3 C; its sort is unchecked against measurements", "r²SCAN": -1.9, "RPBE": -1.94, "PBEsol": -1.82}], "agreement": {"margin": 0.1, "all methods": {"on_each_member's_sign": {"agree": 2, "disagree": 0}, "on_each_pair's_order": {"agree": 1, "disagree": 0}}, "RPBE against r²SCAN": {"on_each_member's_sign": {"agree": 2, "disagree": 0}, "on_each_pair's_order": {"agree": 1, "disagree": 0}, "mean_difference": -0.045, "mean_absolute_difference_as_percent_of_the_mean_size": 2.2, "mean_absolute_difference_in_changes_between_members_as_percent_of_their_mean_size": 3.4}, "PBEsol against r²SCAN": {"on_each_member's_sign": {"agree": 2, "disagree": 0}, "on_each_pair's_order": {"agree": 1, "disagree": 0}, "mean_difference": 0.075, "mean_absolute_difference_as_percent_of_the_mean_size": 3.7, "mean_absolute_difference_in_changes_between_members_as_percent_of_their_mean_size": 3.4}}}, {"quantity": "C 1s binding energy from the Fermi level, in eV", "methods_and_checks": ["Plane-wave PAW DFT in VASP 6.6.1, as the difference of total energies with and without a core hole, corrected on a surface for the hole's periodic images. Each functional takes the same structure, which r²SCAN+rVV10 in our DFT code relaxed, mostly from a learned potential's proposal. Each element's binding energies are tied to one measured line, so the functionals' agreement on their size shows little, and it's their changes between members that test them. The runs have a frozen core, and on our test molecules r²SCAN's 2p shifts of Al, Si, P and S were on average 6 to 7% larger than all-electron PySCF's, by up to 0.6 eV, and some metals' were off by as large a share or more. A small shift whose initial- and final-state parts nearly cancel can be off by a larger one. A member with unlike atoms of an element gives the sort that its note names. Unless the quantity names an element, that atom can be of another element from one member to the next, as the one that binds comes first. Outside metals each face has its own zero, its vacuum level, so a change of binding energy between faces includes that of their potentials, and spectra wouldn't show it as it stands. Members can differ in their site and coverage, and their own records have the known errors."], "members": [{"member": "GaMe3", "note": "1s of C in CH3, bonded to 3 H, and to Al and 2 Ni of the surface; its sort is unchecked against measurements", "r²SCAN": 284.05, "RPBE": 284.11, "PBEsol": 284.18}, {"member": "GaEt3", "note": "1s of C in C2H5, bonded to 2 H and C, and to Al and 2 Ni of the surface; its sort is unchecked against measurements", "r²SCAN": 283.89, "RPBE": 283.96, "PBEsol": 284.05}], "agreement": {"margin": 0.1, "all methods": {"on_each_member's_sign": {"agree": 2, "disagree": 0}, "on_each_pair's_order": {"agree": 1, "disagree": 0}}, "RPBE against r²SCAN": {"on_each_member's_sign": {"agree": 2, "disagree": 0}, "on_each_pair's_order": {"agree": 1, "disagree": 0}, "mean_difference": 0.065, "mean_absolute_difference_as_percent_of_the_mean_size": 0.0, "mean_absolute_difference_in_changes_between_members_as_percent_of_their_mean_size": 6.2}, "PBEsol against r²SCAN": {"on_each_member's_sign": {"agree": 2, "disagree": 0}, "on_each_pair's_order": {"agree": 1, "disagree": 0}, "mean_difference": 0.145, "mean_absolute_difference_as_percent_of_the_mean_size": 0.1, "mean_absolute_difference_in_changes_between_members_as_percent_of_their_mean_size": 18.8}}}]}